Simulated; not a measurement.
{"formula": "Ag2GaAlO4", "space_group": "P-3m1", "property": "point defect", "of": {"defect": "O vacancy", "site": ["O", "2d", "1/3", "2/3", 0.0827]}, "method": {"name": "DD-RSH-CAM supercell at one k-point, with the atoms held where r²SCAN left them after a search in PBEsol, and corrected for its size", "program": "VASP 6.6.1, with our DFT code for the band gap and the permittivities, and pydefect 0.10.1 for the correction", "known_error": "Seven anion vacancies' levels were 0.2 eV from measured ones on average."}, "notes": ["In our tests on nine oxides of Zn, Cd or main-group metals, DD-RSH-CAM's gap was always wider than the measured one, by 0.7 eV on average. So this gap may be too wide, and levels may lie nearer one edge or both than is given.", "The remaining notes are on the crystal's structure and ground state.", "r²SCAN puts Cu's and Ag's filled d levels too high, so such a compound's gap is typically 0.8 to 1.5 eV too narrow, and can close."], "caution": "Some of these results are doubtful; see the notes after them.", "values": {"host_band_gap_eV": 3.07, "stable_charges": [2, 1, 0], "further_charges_may_be_stable": true, "transition_levels": [{"charges": "+2/+1", "above_valence_band_eV": 1.5, "below_conduction_band_eV": 1.58}, {"charges": "+1/0", "above_valence_band_eV": 1.97, "below_conduction_band_eV": 1.1}]}, "structure": {"cell": {"a": 2.931, "c": 12.349}, "sites": [["Ag", "2d", "1/3", "2/3", 0.253], ["Ga", "1a", 0, 0, 0], ["Al", "1b", 0, 0, 0.5], ["O", "2d", "1/3", "2/3", 0.0827], ["O", "2d", "1/3", "2/3", 0.4238]], "relaxed_in": "r²SCAN", "starting_structure": "a calculated one from the Open Quantum Materials Database"}, "ground_state": {"method": "r²SCAN", "program": "our DFT code", "energy_above_hull_meV_per_atom": 8, "magnetic_order": "none"}, "notes_on_the_results": {"notes": ["Charges from +2 to 0 were calculated, in a supercell of 96 atoms whose images lie 10.2 Å apart. There, at one mean-value k-point, away from Γ, VASP relaxed eight defect structures with PBEsol, and then, with r²SCAN, the best at each charge that the defect held. A relaxation stops, often at its first step in the second functional, once it is predicted to gain under 4 meV more in the first or 8 meV in the second, and that gain is counted. One that runs out of steps may have up to 50 meV left. The size correction (after Kumagai and Oba) uses a static permittivity of 8.2 to 11.4 by axis. Of two sites it is on the one that is lowest at a charge of +2, by 0.27 eV in PBEsol. Its other charges were started only there, and on another site its levels may differ.", "VASP then ran DD-RSH-CAM on three of the defect's structures and on the perfect cell, with the atoms held. Those are the states that were stable in r²SCAN or might become so, and the hybrid hasn't tested any other charge. The valence-band top is the perfect cell's highest level, moved by r²SCAN's step from its k-point to the true top, and the gap of 3.1 eV is DD-RSH-CAM's by our DFT code. DD-RSH-CAM's share of exact exchange falls from 100% at short range to 18% at long range, which is the inverse of the crystal's electronic permittivity, and is half way between at 0.3 Å.", "As the Fermi level rises through the gap, the defect's charge goes from +2 to +1, then 0. (+2/+1) lies 1.50 eV above the valence-band top and 1.58 eV below the conduction-band bottom. (+1/0) lies 1.97 eV above the valence-band top and 1.10 eV below the conduction-band bottom. No negative state was found to be stable in the gap.", "Counting from the valence-band top, the study from r²SCAN's energies, in HSE06's gap of 2.4 eV, has (+2/+1) at 1.03 eV; (+1/0) at 1.35 eV. That puts (+2/+1) 1.40 eV and (+1/0) 1.07 eV below HSE06's conduction-band bottom.", "At a charge of +2, its 3 nearest Ga (at first 1.98 Å away) move about 0.2 Å outwards, and its nearest Ag (at first 2.10 Å away) moves about 0.05 Å inwards. At a charge of +1, with one unpaired electron, its 3 nearest Ga (at first 1.98 Å away) move about 0.1 Å outwards, and its nearest Ag (at first 2.10 Å away) moves about 0.2 Å inwards. At a charge of 0, its 3 nearest Ga (at first 1.98 Å away) move by under 0.05 Å on average, and its nearest Ag (at first 2.10 Å away) moves about 0.6 Å inwards.", "No run was made at a negative charge, since the search stops where PBEsol shows no level of the defect's own for more electrons, so such a state isn't ruled out."]}, "run_times": {"this_property": ["Our DFT code, r²SCAN DFPT permittivity and Born charges with their ground state (8 atoms, 225 k-points, further k-points of its own for the field's response): 8 s on 16 vCPUs (AMD EPYC).", "Our DFT code, RPA@r²SCAN dielectric matrix at one q-point with its ground state (8 atoms, 9 k-points, 825 empty bands, 150 eV screening cutoff): 5 s on 4 vCPUs (AMD EPYC).", "Our DFT code, DD-RSH-CAM single point (8 atoms, 225 k-points): 31 s on 16 vCPUs (AMD EPYC).", "Our DFT code, DD-RSH-CAM's screened stand-in single point with band energies (8 atoms, 225 k-points, bands at 3 k-points): 51 s on 16 vCPUs (AMD EPYC).", "Our DFT code, r²SCAN single point (8 atoms, 128 k-points): 5 s on 4 vCPUs (AMD EPYC).", "Our DFT code, HSE06 single point with band energies (8 atoms, 225 k-points, bands at 3 k-points): 62 s on 16 vCPUs (AMD EPYC).", "Our DFT code, r²SCAN single point with band energies (8 atoms, 225 k-points, bands at 4 k-points): 7 s on 4 vCPUs (AMD EPYC).", "Our DFT code, r²SCAN DFPT Γ-point phonons, permittivity and Born charges with their ground state (8 atoms, 225 k-points, further k-points of its own for the field's response): 18 s on 16 vCPUs (AMD EPYC).", "pydefect, finite-size charge corrections, 9 runs: 2 to 3 s each on 4 vCPUs, summing to 20 s.", "Its runs, timed or not, include those on the perfect crystal, and the semilocal search for the defect's structures."]}}